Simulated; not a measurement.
{"fragment": "O", "formula": "O", "covered_by": "(EtCp)*, 4 in the cell, or 2.3 a nm²", "abbreviations": {"EtCp": "ethylcyclopentadienyl, C7H9"}, "face": "Mo(110)", "about": "Part of a network of reactions for the thermal atomic layer deposition of Mo on itself. The slab was cut from the crystal at rev-vdW-DF2's lattice (a = 3.149 Å), and is 6.7 Å thick, with its lowest 50% of atoms held. In rev-vdW-DF2's tests of this slab with Cl, CO and an adatom, a finer k-mesh than the energies' moved an energy of adsorption by up to 0.03 eV (1.5%), a wider cell (where the site was the same) by 0.02 eV (0.8%), and more held layers by 0.02 eV (0.9%), where the percentages are of those energies' mean size. ", "method": "Plane-wave PAW DFT in our DFT code. rev-vdW-DF2 made the structures and vibrations, from starts that learned potentials proposed, and r²SCAN+rVV10, optB88-vdW and RPBE are single points on those structures. optB88-vdW is close kin to rev-vdW-DF2, so their agreement shows little. RPBE has no dispersion, so it binds large fragments too weakly, to the slab and to each other. A star marks what is adsorbed. Energies are electronic, with no zero-point energy unless they say so. PET-MAD ran with D3 dispersion. The slab is Mo100, with its lowest 50 atoms held, in a cell of 1.75 nm² by 25 Å, with a dipole correction. Its k-mesh is 2×2 shifted for structures and 3×3 for energies, which are extrapolated from a Gaussian smearing of 0.2 eV. Each energy had a search for lower electronic states. rev-vdW-DF2's also tested for a magnet, and the other methods have spin only where it found one. In a bond or a structure the slab's atoms are marked (s) and the layer's (l), and z is from the slab's highest atom under the layer alone. Atoms count as bonded within 1.22 times the sum of their covalent radii plus 0.1 Å, and hollows of different stacking aren't told apart. Wavenumbers are with the slab held still, so by the reduced mass the stretch of a bond to one of its atoms is too low, by up to about half where that atom is much the lighter. The layer is held still too, so the stretch of a heavy atom's bond to one of its light atoms can be several times too low. The layer's copies are spectators, and whatever the equation names is added to them. Every structure has that same count, which stay whole on the slab but are arranged anew, and its energy is taken against the layer alone, as its own search arranged it, which needn't be the lowest way. What is added can squeeze the spectators into the rest of a small cell, which can cost more than on a wide face at this coverage. Only a metal atom that is added, bare or in a complex, may bond to spectators, and not if one of its ligands is their like. Any other bond to one counts as another species, and so as another step. Whether such a layer would form, or last at a process's temperature, isn't tested here.", "the_layer_alone_in_rev-vdW-DF2": {"copies_by_their_bonds": {"C to 1 Mo; C to 2 Mo (×4)": 3, "C to 1 Mo (×2); C to 2 Mo; C to 3 Mo (×2)": 1}}, "known_errors": ["Against 9 binding energies of H, O and small molecules on Ru, Rh and Ir, derived from measurements, the mean absolute error was 0.33 eV (29% of the mean size) in rev-vdW-DF2, 0.49 (43%) in r²SCAN+rVV10, 0.33 (29%) in optB88-vdW and 0.29 (25%) in RPBE. In rev-vdW-DF2, all of them were too strong. RPBE's error is mostly that of NH₃ and two alkanes, which it binds too weakly or not at all. In rev-vdW-DF2, 7 differences between them of over 0.2 eV (0.61 on average) were 25% off, and 100% had the right sign. So rev-vdW-DF2 missed our pass mark (0.2 eV and 25%, with differences under 50% off and 85% right in sign). Trends between faces are barely tested. No measured case had a halogen, a precursor or a large ligand, or was on Mo or a compound.", "That check is of clean faces. Among spectators only two values were checked, water's binding among O on Ru and CO's barrier to burning among O on Rh (with 0.44 of a layer, against the measured 0.5), and the mean absolute error was 0.18 eV (20% of the mean size) in rev-vdW-DF2, 0.33 (37%) in r²SCAN+rVV10, 0.18 (21%) in optB88-vdW and 0.27 (30%) in RPBE. These are too few for a pass.", "A lower arrangement may exist. A fragment that is no step's reactant has seldom had such a start.", "Of 161 random states and tops on covered faces, a search twice as long from another seed found one lower by over 0.1 eV for 29 (18%), by 1.12 eV at most, and only a higher one for 25. It found one for 1 of the 2 that had none.", "In 14 random cases with no spin in the narrower cells, VASP's r²SCAN+rVV10 gave the saddles' heights over their two ends within 0.008 eV of this program's on average (1.0% of their mean size), and 0.04 eV at worst."], "search": "The learned potential PET-MAD relaxed 69 starts, and then 32 changes to the lowest. Some were set aside, as a spectator broke up (9 starts). Another learned potential relaxed the lowest again. DFT relaxed 4 of the proposed structures.", "reaction": "H2O(g) → O* + H2(g)", "its_energy_eV": {"covered": {"rev-vdW-DF2": -1.84, "r²SCAN+rVV10": -2.01, "optB88-vdW": -1.92, "RPBE": -1.14, "range": "0.87 eV, 50% of their mean size (0.17 eV without RPBE)", "signs": "agree"}, "clean": {"rev-vdW-DF2": -1.82, "r²SCAN+rVV10": -1.92, "optB88-vdW": -1.91, "RPBE": -1.41}}, "rise_from_the_clean_face_eV": {"rev-vdW-DF2": -0.02, "r²SCAN+rVV10": -0.09, "optB88-vdW": -0.01, "RPBE": 0.26, "range": "0.35 eV, of values near zero (0.08 eV without RPBE)", "signs": "differ, but only by RPBE's"}, "in_rev-vdW-DF2": {"bonded": "O to 3 Mo", "bonded_on_the_clean_face": "O to 3 Mo", "bonds_to_the_slab_Å": {"O1–Mo(s)": [2.01, 2.07, 2.07]}, "bader_charge_e": -1.1, "work_function_eV": {"the_layer_alone": 3.34, "with_it": 3.39}, "wavenumbers_cm-1": "343 377 509", "to_the_nearest_spectators_Å": ["O1–H(l) 2.34", "O1–H(l) 2.40", "O1–H(l) 3.32"], "structure_Å": "O1 0.00 0.00 1.08; Mo(s) -0.29 -1.69 -0.09; Mo(s) -1.30 0.92 -0.15; Mo(s) 1.52 0.81 -0.07; H(l) -1.41 -0.56 2.86; H(l) 0.63 -1.19 3.07; H(l) 1.21 2.75 2.48"}, "notes": ["Some of the clean face's values are from a cell of another width."], "run_times": ["a search for a fragment's layers with the learned potential PET-MAD (244 atoms): 8,285 s on 16 vCPUs (AMD EPYC).", "anneals by molecular dynamics, and relaxations with a learned potential, and not DFT (164 atoms): 132 s on one shared H100.", "relaxations with a learned potential, and not DFT, 2 runs (164 to 165 atoms): 2 s each on one shared H100.", "rev-vdW-DF2 relaxation of a slab in our DFT code, 9 runs (164 to 165 atoms): 237 to 925 s each on 16 vCPUs (AMD EPYC, Intel Xeon).", "a run of our DFT code that needed more memory, 2 runs (164 to 165 atoms): 347 to 582 s each on 16 vCPUs (AMD EPYC, Intel Xeon).", "rev-vdW-DF2 single point on a slab in our DFT code, with a search for lower electronic states, 2 runs (164 to 165 atoms): 299 to 380 s each on 32 vCPUs (AMD EPYC).", "a search for a fragment's poses with the learned potential PET-MAD (101 atoms): 49 s on 16 vCPUs (AMD EPYC).", "a search for a fragment's poses among spectators with the learned potential PET-MAD (165 atoms): 1,494 s on 16 vCPUs (Intel Xeon).", "rev-vdW-DF2 single point on a slab in our DFT code, with a search for lower electronic states, 2 runs (164 atoms): 218 to 1,869 s each on 16 vCPUs (Intel Xeon).", "r²SCAN+rVV10 single point on a slab in our DFT code, with a search for lower electronic states, 2 runs (164 to 165 atoms): 633 to 1,004 s each on 16 vCPUs (Intel Xeon).", "optB88-vdW single point on a slab in our DFT code, with a search for lower electronic states, 2 runs (164 to 165 atoms): 138 to 197 s each on 16 vCPUs (AMD EPYC, Intel Xeon).", "RPBE single point on a slab in our DFT code, with a search for lower electronic states, 2 runs (164 to 165 atoms): 230 to 348 s each on 16 vCPUs (Intel Xeon).", "rev-vdW-DF2 force constants of an adsorbate by finite differences in our DFT code (165 atoms): 310 s on 16 vCPUs (Intel Xeon)."]}